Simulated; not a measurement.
{"reaction": "SiCl3(NH2) → SiCl3 + NH2", "what": "Loss of NH2 from aminotrichlorosilane as a radical, in the gas", "ligands": {"NH2": "amido"}, "about": "Each species is calculated as one uncharged molecule in vacuum, in its lowest form found, whatever its form in a real solid, liquid or vapour. Molecules are chosen to fill series, and some have never been made.", "series": ["Loss of NH2 from MCl3(NH2) as a radical, in the gas", "Loss of X from SiCl3X as a radical, in the gas", "Loss of NH2 from Si(NH2)Z3 as a radical, in the gas", "Loss of NH2 from Si(NH2)ₙCl₄₋ₙ as a radical, in the gas"], "method": {"program": "The DFT code, in Gaussian basis sets, with all electrons and scalar relativity (X2C).", "structures": "Shapes, conformers and spins were searched with the learned potential OrbMol-v2. The lowest few of each spin were then relaxed in PBE0-D3(BJ), which also gave the harmonic vibrations. That used x2c-TZVPPall on C and H, and the energies' basis on other atoms.", "energies": "Single points on those structures, each with a search for lower electronic states, in x2c-TZVPPall (quadruple zeta from K on) with added diffuse functions, and with no counterpoise correction. Open shells are unrestricted, and so is a singlet where that lowers it. Each species has the spin that is lowest in ωB97M-V, which is the main method. ωB97M(2) is a double hybrid.", "CCSD(T)": "On restricted Hartree–Fock orbitals, in x2c-TZVPPall, plus MP2's change on going to x2c-QZVPPall with added diffuse functions. Hf to Hg instead have cc-pwCVTZ-PP and cc-pwCVQZ-PP, with core potentials. The valence is correlated, with any shells just under it, and the rest is frozen. It isn't extrapolated to a complete basis.", "thermal_terms": "An ideal gas at 1 bar, of rigid rotors with PBE0-D3(BJ)'s unscaled harmonic vibrations. The entropy of modes under about 100 cm⁻¹ is damped by Grimme's formula. Only one conformer counts, so entropies and free energies of floppy molecules are rough. All the methods share these terms, and the spin–orbit shift.", "charges_and_bond_orders": "Intrinsic charges and spin populations come from the DFT code's own form of intrinsic atomic orbitals, and bond orders are Wiberg–Mayer indices in similar orbitals.", "spin_orbit_coupling": "Only degenerate radicals' first-order lowering is counted, from their PBE0 orbitals, or for a free atom from the DFT code's built-in PBE atom."}, "check_against_measurements": "This reaction counts as unchecked, as the check had too few cases like it. On 36 measured main-group bond enthalpies (nearly all to H, halogens or alkyls, and none of them to Ga or In), ωB97M-V is off by a mean of 10 kJ/mol (3.1%), and passes the marks that were set beforehand.", "check_of_the_search": "Of 139 random reactions that were searched again, with 2.5 times the effort and other random starts, 0 of 263 species and 2 of 32 saddles came out over 4 kJ/mol lower. The largest fall in a barrier was 41 kJ/mol (13%). The reaction enthalpies moved by a mean of 0.1 kJ/mol (0.04%). That leaves out 1 whose repeat hadn't ended.", "products_less_reactants": {"enthalpy_at_298_K_kJ_per_mol": {"ωB97M-V": 464.3, "PBE0-D3(BJ)": 439.2, "r²SCAN-D4": 427.8, "ωB97M(2)": 465.3, "CCSD(T)": 457.7}, "agreement": "The 5 values agree on its sign. They span 37 kJ/mol, or 8% of ωB97M-V's.", "its_parts_kJ_per_mol": {"ωB97M-V electronic energy": 479.4, "spin–orbit shift": 0.0, "PBE0-D3(BJ) zero-point energy": -19.6, "heating to 298 K": 4.5}, "PBE0-D3(BJ)_entropy_at_298_K_J_per_mol_K": 156, "ωB97M-V_Gibbs_energy_at_1_bar_kJ_per_mol": {"298 K": 418, "500 K": 386, "700 K": 355}, "D3(BJ)_dispersion's_part_of_PBE0's_value_kJ_per_mol": 6.6}, "the_broken_bond_in_PBE0-D3(BJ)": {"ligand": "NH2", "distances_Å": {"Si–N": 1.683}, "bond_order": 0.9, "relaxed_force_constant_N_per_m": 444, "ligand's_intrinsic_charge_e": -0.32, "ligand's_Bader_charge_e": -0.75, "electronic_energy_to_part_the_unrelaxed_fragments_kJ_per_mol": 460, "their_relaxation_afterwards_kJ_per_mol": {"the rest": -1, "the ligand": -6}}, "ceilings_on_the_rate": {"method": "A rough ceiling, as no path was searched: the equilibrium constant, times the rate at which the two products would rejoin if every collision of hard spheres 5 Å across did so, and at most kT/h. A barrier to rejoining, a change of spin or the need to line up makes the real rate lower, perhaps by powers of ten. It's the forward rate alone, in the high-pressure limit, so a small molecule at a reactor's pressure can be far slower, and a surface far faster. The rates aren't checked against measurements, and an error of 10 kJ/mol changes one 8-fold at 300 °C. The methods share their entropies, whose error can be tenfold too, and isn't in the spread.", "200 °C": {"log10_of_the_rate_per_s": {"ωB97M-V": -33.1, "PBE0-D3(BJ)": -30.3, "r²SCAN-D4": -29.0, "ωB97M(2)": -33.2, "CCSD(T)": -32.3}, "spread_across_methods_in_powers_of_ten": 4.1, "in_ωB97M-V": {"set_by": "the products' parting", "ΔH_kJ_per_mol": 464, "log10_of_the_prefactor_of_exp(−ΔH/RT)_per_s": 18.1}}, "300 °C": {"log10_of_the_rate_per_s": {"ωB97M-V": -24.2, "PBE0-D3(BJ)": -21.9, "r²SCAN-D4": -20.9, "ωB97M(2)": -24.3, "CCSD(T)": -23.6}, "spread_across_methods_in_powers_of_ten": 3.4, "in_ωB97M-V": {"set_by": "the products' parting", "ΔH_kJ_per_mol": 463, "log10_of_the_prefactor_of_exp(−ΔH/RT)_per_s": 18.0}}, "400 °C": {"log10_of_the_rate_per_s": {"ωB97M-V": -17.9, "PBE0-D3(BJ)": -16.0, "r²SCAN-D4": -15.1, "ωB97M(2)": -18.0, "CCSD(T)": -17.4}, "spread_across_methods_in_powers_of_ten": 2.9, "in_ωB97M-V": {"set_by": "the products' parting", "ΔH_kJ_per_mol": 462, "log10_of_the_prefactor_of_exp(−ΔH/RT)_per_s": 17.9}}}, "species": [{"species": "SiCl3(NH2)", "name": "aminotrichlorosilane", "formula": "H2Cl3NSi", "spin": "singlet", "starts_relaxed": {"by the learned potential": 24, "by DFT, until clearly higher": 3}, "in_PBE0-D3(BJ)": {"bonds_to_the_centre": [{"ligand": "Cl", "count": 2, "distances_Å": {"Si–Cl": 2.032}, "bond_order": 0.89, "relaxed_force_constant_N_per_m": 296, "ligand's_intrinsic_charge_e": -0.31}, {"ligand": "Cl", "count": 1, "distances_Å": {"Si–Cl": 2.043}, "bond_order": 0.86, "relaxed_force_constant_N_per_m": 280, "ligand's_intrinsic_charge_e": -0.32}, {"ligand": "NH2", "count": 1, "distances_Å": {"Si–N": 1.683}, "bond_order": 0.9, "relaxed_force_constant_N_per_m": 444, "ligand's_intrinsic_charge_e": -0.32}], "angles_degrees": {"Cl–Si–Cl": [107, 111], "Cl–Si–N": [108, 115]}, "centre's_charge_e": {"intrinsic": 1.26, "Bader": 3.02}, "dipole_moment_D": 2.35, "highest_filled_level_eV": -8.4, "orbital_gap_eV": 7.85, "zero_point_energy_kJ_per_mol": 83.2, "entropy_at_298_K_J_per_mol_K": 359, "strongest_harmonic_infrared_bands_[cm⁻¹,km/mol]": [[344, 141], [592, 360], [848, 89], [922, 120], [1567, 72]], "atoms_Å": "Si 0.000 0.000 0.000; Cl -0.602 -1.323 -1.420; Cl 0.268 1.853 -0.788; Cl -1.519 0.146 1.359; N 1.474 -0.527 0.618; H 2.049 0.090 1.168; H 1.614 -1.496 0.852"}}, {"species": "SiCl3", "name": "silicon trichloride", "formula": "Cl3Si", "spin": "doublet", "⟨S²⟩_in_ωB97M-V": 0.752, "starts_relaxed": {"by the learned potential": 16, "by DFT, until clearly higher": 3}, "in_PBE0-D3(BJ)": {"bonds_to_the_centre": [{"ligand": "Cl", "count": 3, "distances_Å": {"Si–Cl": 2.043}, "bond_order": 0.97, "relaxed_force_constant_N_per_m": 277, "ligand's_intrinsic_charge_e": -0.28}], "angles_degrees": {"Cl–Si–Cl": [109]}, "centre's_charge_e": {"intrinsic": 0.83, "Bader": 2.2}, "centre's_intrinsic_spin_population": 0.73, "dipole_moment_D": 0.56, "highest_filled_level_eV": -7.11, "orbital_gap_eV": 3.62, "zero_point_energy_kJ_per_mol": 13.2, "entropy_at_298_K_J_per_mol_K": 320, "strongest_harmonic_infrared_bands_[cm⁻¹,km/mol]": [[162, 2], [237, 5], [470, 19], [586, 336]], "atoms_Å": "Si 0.000 0.000 0.000; Cl 1.492 -1.090 -0.872; Cl 0.584 1.951 0.158; Cl -0.384 -0.747 1.862"}}, {"species": "NH2", "name": "aminyl radical", "formula": "H2N", "smiles": "[NH2]", "spin": "doublet", "⟨S²⟩_in_ωB97M-V": 0.753}], "run_times": ["search over shapes, conformers and spins, with the learned potential OrbMol-v2, 3 runs (3 to 7 atoms): 11 to 33 s each on 4 vCPUs (AMD EPYC).", "PBE0-D3(BJ) relaxations and vibrations, in the DFT code, 3 runs (3 to 7 atoms): 11 to 117 s each on 4 vCPUs (AMD EPYC).", "single points in four functionals, with PBE0's charges and bond orders, in the DFT code, 3 runs (3 to 7 atoms): 13 to 37 s each on 4 vCPUs (AMD EPYC).", "CCSD(T) in a triple-zeta basis, and MP2 in a quadruple-zeta one, in the DFT code, 2 runs (4 to 7 atoms): 19 to 20 s each on 8 vCPUs (AMD EPYC).", "CCSD(T) in a triple-zeta basis, and MP2 in a quadruple-zeta one, in the DFT code (3 atoms): 6 s on 4 vCPUs (AMD EPYC).", "PBE0-D3(BJ) single points of the two unrelaxed fragments, in the DFT code (4 atoms): 6 s on 4 vCPUs (AMD EPYC)."]}